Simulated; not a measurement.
{"formula": "Na2Cu2MnS4", "space_group": "C2/m", "property": "electric field gradients and quadrupole couplings", "method": {"name": "r²SCAN", "program": "dft", "known_error": "In our tests on 74 crystals, none a known magnet or with a U, 83 quadrupole couplings lay typically 10% from the measured ones, but small ones can be far off, and in four salts with nearly degenerate d orbitals Fe's Mössbauer splittings were mostly 1.6 to 3 times too large."}, "notes": ["The gradients are for atoms at rest. Vzz is the tensor's principal value of largest size. A coupling is the size of eQVzz/h, for the isotope's tabulated quadrupole moment Q (Stone, IAEA, INDC(NDS)-0833, 2021). A site's number counts its element's sites in the structure's order.", "The gradients are those of the magnetic state, whose order, uneven filling of the orbitals or slight distortion can give a site a gradient or an asymmetry that the structure's symmetry forbids. Where it makes a site's atoms differ, the largest is given. An NQR line leaves out the hyperfine field of that order, which would split it.", "The remaining notes are on the crystal's structure and ground state.", "r²SCAN can give a metal moments that are too large, or that the real one lacks, and can choose the wrong order."], "caution": "Some of these results are doubtful; see the notes after them.", "structure": {"cell": {"a": 14.225, "b": 3.542, "c": 6.842, "beta": 111.16}, "sites": [["Na", "4i", 0.133, 0, 0.5423], ["Cu", "4i", 0.3179, 0, 0.0143], ["Mn", "2a", 0, 0, 0], ["S", "4i", 0.2108, 0, 0.2087], ["S", "4i", 0.4857, 0, 0.2252]], "relaxed_in": "r²SCAN", "starting_structure": "a calculated one from the Alexandria database"}, "values": {"sites": {"Na": {"Vzz_1e21_V_per_m2": -0.37, "asymmetry": 0.25, "isotope": "23Na", "quadrupole_coupling_size_MHz": 0.928, "highest_NQR_line_MHz": 0.469}, "Cu": {"Vzz_1e21_V_per_m2": -3.69, "asymmetry": 0.79, "Vzz_axis": "towards a neighbouring S", "isotope": "63Cu", "quadrupole_coupling_size_MHz": 19.6, "highest_NQR_line_MHz": 10.8}, "Mn": {"Vzz_1e21_V_per_m2": 1.24, "asymmetry": 0.88, "isotope": "55Mn", "quadrupole_coupling_size_MHz": 9.89, "highest_NQR_line_MHz": 2.67}, "S1": {"Vzz_1e21_V_per_m2": -4.89, "asymmetry": 0.84, "isotope": "33S", "quadrupole_coupling_size_MHz": 8.2, "highest_NQR_line_MHz": 4.56}, "S2": {"Vzz_1e21_V_per_m2": -2.95, "asymmetry": 0.42, "isotope": "33S", "quadrupole_coupling_size_MHz": 4.94, "highest_NQR_line_MHz": 2.54}}}, "ground_state": {"method": "r²SCAN", "program": "dft", "energy_above_hull_meV_per_atom": 43, "magnetic_order": "antiferromagnetic"}, "notes_on_the_results": {"notes": ["By Löwdin's projections, Cu's d orbitals hold 9.69 electrons, and dxy + dx²−y² − (dxz + dyz)/2 − dz² is −0.08, with z along the axis of Vzz. These counts move charge from anions to cations, so they compare only between sites with like neighbours, and to about 0.03 electron. A positive imbalance makes Vzz more positive, but uneven p orbitals, which aren't counted, often outweigh it.", "At Na, Mn, S1 and S2, a coarser mesh of k-points may change the gradient by up to a quarter, or by 0.04 × 10²¹ V/m² where it is small.", "Where the asymmetry is near 1, Vzz's sign and axis say little.", "The remaining notes are on the crystal's structure and ground state.", "Against the structure on which the magnetic orders were first compared, the lowest one's relaxation strains the crystal by up to 1.0%."]}, "run_times": {"this_property": ["r²SCAN single point with electric field gradients, 2 runs (18 atoms, spin-polarised): 92 s (294 k-points) and 2.6 min (648 k-points) on 16 vCPUs (Intel Xeon).", "r²SCAN single point (18 atoms, 384 k-points, spin-polarised): 2.8 min on 16 vCPUs (Intel Xeon).", "Together these used 1.8 vCPU-hours."]}}